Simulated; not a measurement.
{"formula": "InGeMoO6", "space_group": "P4_2nm", "property": "effective masses", "method": {"name": "r²SCAN+U without spin–orbit coupling or phonons, as the bare bands' conductivity masses, averaged over each edge's carriers at 300 K", "program": "The DFT code and BoltzTraP2 26.3.1", "known_error": "We have no test on magnets, whose masses depend strongly on the functional and the U."}, "notes": ["A carrier's mass is the harmonic mean over directions.", "The distance to the next band is the least at one k-point, among the states within 0.1 eV of the edge.", "Spin–orbit coupling on its heavy atoms can change the masses markedly.", "The moments are held in their order, which a real crystal may have lost at 300 K. Another order, even of nearly the same energy, can halve or double a heavy mass.", "These masses can depend strongly on the U, and with the same U two codes differed by a quarter in one of our tests. Real carriers in such a crystal may hop as small polarons, which are left out.", "Coordinates of k are in the reciprocal axes of the conventional cell.", "The remaining notes are on the crystal's structure and ground state.", "The gap in r²SCAN+U may be too narrow, but a U on Mo or W can also open a gap in a crystal that is really a metal.", "r²SCAN+U can choose the wrong magnetic order, or give one to a crystal that really has none.", "A U can give moments to a compound with one d electron that really has none, as it does the metal SrVO₃, and VO₂, whose ions really pair."], "structure": {"cell": {"a": 4.61, "c": 9.335}, "sites": [["In", "2a", 0, 0, 0], ["Ge", "2a", 0, 0, 0.3349], ["Mo", "2a", 0, 0, 0.666], ["O", "4c", 0.1802, 0.1802, 0.4969], ["O", "4c", 0.2055, 0.2055, 0.1849], ["O", "4c", 0.213, 0.213, 0.8251]], "relaxed_in": "r²SCAN+U (U = 2.7 eV on Mo)", "starting_structure": "a calculated one from the Alexandria database"}, "values": {"electron_mass_mₑ": 2.4, "electron_masses_by_direction_mₑ": {"in the ab plane": 1.7, "along c": 31}, "electron_density_of_states_mass_mₑ": 4.9, "effective_density_of_conduction_states_at_300_K_per_cm3": 2.7e+20, "conduction_bottom_at": "near k = (0.33, 0.33, 0.04)", "distance_to_the_next_conduction_band_of_its_spin_eV": 0.15, "hole_mass_mₑ": 2.9, "hole_masses_by_direction_mₑ": {"in the ab plane": 2.7, "along c": 3.3}, "hole_density_of_states_mass_mₑ": 6.5, "effective_density_of_valence_states_at_300_K_per_cm3": 4.2e+20, "valence_top_at": "near k = (0.26, 0.26, 0)", "distance_to_the_next_valence_band_of_its_spin_eV": 0.46}, "ground_state": {"method": "r²SCAN+U", "program": "dft", "energy_above_hull_meV_per_atom": 43, "magnetic_order": "antiferromagnetic"}, "notes_on_the_results": {"notes": ["The valence band comes within 0.02 eV of its top at a point near k = (0.26, 0.26, 0) too."]}, "run_times": {"this_property": ["r²SCAN+U single point with band energies, 6 runs (18 atoms, 192 k-points, spin-polarised): from 21 s (bands at 2 k-points) to 2.4 min (bands at 320 k-points) on 16 vCPUs, summing to 6.5 min.", "BoltzTraP2, band interpolation and Boltzmann transport (18 atoms, 8 bands, 559 irreducible k-points): 8 s on 4 vCPUs (AMD EPYC).", "Together these used 1.8 vCPU-hours."]}}